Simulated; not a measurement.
{"formula": "SiAsSe3", "space_group": "R-3", "property": "vacancy", "of": {"defect": "Se vacancy", "charge": 0}, "method": {"name": "r²SCAN+rVV10 supercell, relaxed in a fixed cell", "program": "dft", "known_error": "In 25 pure metals the vacancy's energy was 0.3 eV from the measured one on average and up to 1.1 eV off, and five vacancies other than O's in compounds with a gap were 0.2 to 1.1 eV too low; no alloy or metallic compound was checked, and of magnetic compounds only two oxides, whose O vacancies were 0.3 and 0.9 eV too high."}, "notes": ["It is in a supercell of 70 atoms that repeats every 12.2 Å.", "In the compound the chemical potential of Se is at most its element's, and wherever it is lower, the vacancy costs less by as much.", "Only the neutral defect was calculated, though in a crystal with a gap a charged one may cost less.", "The remaining notes are on the crystal's structure and ground state.", "The gap in r²SCAN+rVV10 is typically 20 to 30% too narrow, by our tests."], "caution": "The crystal's structure or ground state is in some doubt; see the notes after the results.", "structure": {"cell": {"a": 6.425, "c": 21.658}, "sites": [["As", "6c", 0, 0, 0.1943], ["Si", "6c", 0, 0, 0.447], ["Se", "18f", -0.0115, 0.3287, 0.5893]], "relaxed_in": "r²SCAN+rVV10", "starting_structure": "a guess, made by putting other elements into a known structure and scaling its cell"}, "values": {"formation_energy_with_its_atom_put_in_its_element_eV": 2.0, "the_same_with_no_atom_moved_eV": 2.44, "element_as": "trigonal Se (space group P3_121)", "change_of_net_moment_muB": 0.0}, "ground_state": {"method": "r²SCAN+rVV10", "program": "dft", "energy_above_hull_meV_per_atom": 66, "magnetic_order": "none"}, "notes_on_the_results": {"notes": ["Relaxing moves the nearest atoms: 1 Si by 0.36 Å inwards; 1 As by 0.33 Å inwards. The only distance that shortens by 0.4 Å or more, to under 3.6 Å, is As–Si, from 3.75 to 2.78 Å.", "The crystal's gap in r²SCAN+rVV10 is 1.37 eV, and the vacancy leaves no level deep in it, and no free electrons or holes. Its empty levels lie down to about 0.3 eV under the conduction band, and its filled levels lie in the valence band or near it, so any electrons that it frees lie that low, which doesn't rule out a deep donor.", "A learned potential (PET-OMat) gave DFT its first guess, and found no other low minimum by pushing the atoms around this vacancy. From the undistorted crystal, DFT reached the same energy.", "The remaining notes are on the crystal's structure and ground state.", "The crystal's relaxation moved far from the starting structure."]}, "run_times": {"this_property": ["The learned potential PET-OMat, relaxations of a supercell with a vacancy (69 atoms, 1 defect position): 68 s on 16 vCPUs (AMD EPYC).", "r²SCAN+rVV10 relaxation in a fixed cell, 3 runs (4 k-points): from 50 s (70 atoms, 6 steps) to 85 s (69 atoms, 11 steps) on 16 vCPUs (AMD EPYC), summing to 3.4 min.", "r²SCAN+rVV10 single point, 6 runs (69 atoms): from 23 s (4 k-points) to 94 s (3×3×3 k-mesh) on 16 vCPUs (AMD EPYC), summing to 5.3 min.", "r²SCAN+rVV10 single point, 2 runs (10 atoms): 7 s (28 k-points) and 14 s (189 k-points) on 4 vCPUs (AMD EPYC).", "Together these used 2.6 vCPU-hours.", "Its runs, timed or not, include those on the perfect crystal, but not any shared ones behind its element's energy."]}}